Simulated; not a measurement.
{"material": "amorphous Si₈₂Al₁₀P₈ oxide", "nominal_atomic_percent": {"Al": 3.34, "O": 66.56, "P": 2.68, "Si": 27.42}, "how_its_cells_were_made": "The learned potential PET-MAD-S 1.6 cooled 6 melts of about 100 atoms (starting temperature 4100 to 4500 K) at 91 to 99 K/ps, with its pressure corrected to DFT's, to 45% of their starting temperature, and then to 300 K in a few ps. VASP, in r²SCAN+rVV10 without spin, then relaxed each glass's atoms and volume at 0 K. Springs kept the hot anions from pairing. So fast a quench leaves more disorder than a real glass has, and the composition may really crystallise or unmix.", "cell": "Number 4 of 6. One cell's values scatter about the glass's.", "atoms_in_the_cell": {"Al": 3, "O": 66, "P": 3, "Si": 27}, "structure": {"method": "A learned potential's quench, last relaxed in r²SCAN+rVV10 by our DFT code.", "cubic_cell_side_angstrom": 11.267, "positions_angstrom": {"Al": [[3.85, 10.19, 5.08], [0.7, 6.28, 10.3], [8.09, 4.18, 9.61]], "O": [[9.19, 8.35, 9.66], [9.07, 3.1, 6.65], [4.57, 8.04, 9.21], [2.83, 9.58, 6.33], [7.75, 0.65, 0.84], [2.63, 4.27, 6.85], [2.93, 10.64, 3.71], [5.83, 10.31, 2.46], [6.98, 8.63, 8.43], [5.9, 6.29, 4.39], [5.79, 7.07, 6.83], [7.85, 10.69, 9.81], [9.52, 3.23, 9.34], [1.4, 0.25, 1.72], [4.7, 3.63, 9.49], [6.26, 1.51, 10.02], [7.23, 8.08, 2.7], [6.71, 2.2, 5.96], [10.14, 6.24, 4.49], [10.33, 7.56, 6.74], [2.05, 1.96, 8.09], [3.65, 6.54, 3.02], [9.36, 0.13, 5.6], [1.25, 6.48, 6.43], [4.07, 8.97, 1.17], [3.58, 6.58, 5.62], [2.13, 7.23, 10.44], [0.15, 3.54, 7.44], [8.01, 7.3, 5.62], [10.74, 4.9, 2.07], [2.81, 1.97, 3.12], [2.13, 10.7, 8.67], [9.15, 11.17, 3.05], [4.94, 8.65, 4.31], [0.4, 2.61, 1.23], [8.13, 7.18, 0.35], [4.26, 2.63, 5.23], [9.73, 8.98, 4.6], [3.16, 6.23, 8.29], [10.32, 0.4, 0.69], [4.99, 0.11, 5.56], [3.99, 0.28, 1.46], [6.84, 4.36, 10.85], [5.69, 10.51, 11.26], [0.11, 6.31, 8.62], [1.07, 8.47, 7.94], [7.32, 9.96, 4.54], [10.56, 7.0, 11.09], [7.21, 4.81, 6.0], [4.88, 1.67, 7.68], [1.08, 6.54, 3.21], [9.83, 7.4, 2.32], [0.35, 10.57, 6.67], [2.08, 4.71, 1.64], [1.11, 1.07, 10.45], [3.69, 1.22, 9.93], [1.66, 2.35, 5.5], [8.82, 9.52, 1.13], [2.59, 4.41, 4.12], [9.22, 10.0, 7.73], [6.2, 6.01, 9.04], [4.34, 5.84, 10.71], [10.29, 1.16, 7.9], [7.11, 3.59, 8.27], [8.82, 5.85, 9.62], [0.59, 4.66, 10.83]], "P": [[4.8, 10.23, 1.23], [9.18, 7.03, 10.47], [0.37, 7.2, 7.45]], "Si": [[2.23, 0.92, 9.31], [10.06, 2.78, 7.91], [6.75, 6.31, 5.77], [5.53, 4.91, 10.09], [0.51, 1.1, 0.68], [6.89, 0.26, 10.79], [2.75, 5.86, 6.8], [2.75, 0.45, 2.57], [4.92, 2.05, 9.25], [0.62, 4.2, 1.08], [3.52, 6.89, 9.77], [10.77, 6.24, 2.98], [9.03, 11.11, 1.44], [1.66, 9.91, 7.35], [4.46, 6.98, 4.33], [6.36, 9.2, 3.51], [1.6, 3.02, 6.99], [5.87, 7.46, 8.41], [9.55, 7.52, 5.28], [8.9, 10.39, 4.45], [5.2, 1.61, 6.09], [2.36, 5.55, 2.98], [10.13, 11.13, 7.0], [8.27, 9.45, 8.89], [7.49, 3.4, 6.74], [8.51, 8.06, 1.69], [2.84, 2.84, 4.48]]}}, "density": {"method": "The volume that VASP's r²SCAN+rVV10 gave after the learned potential's quench.", "known_error": "It was 4% from the measured density (root mean square) in 45 oxide glasses and dense films.", "g_per_cm3": 2.31}, "thermal_conductivity": {"method": "Calculated by the harmonic theory of Allen and Feldman, in r²SCAN+rVV10 without spin, by our plane-wave PAW DFT code. That relaxed the cell's atoms again at its volume, to 0.003 eV/Å, and found its force constants by perturbation theory, at 500 eV and Γ. They were interpolated to 4×4×4 wavevectors, with the long-ranged forces of the Born charges. A mode's diffusivity sums its couplings to the others by the heat flux, and we gave that sum's delta function a Gaussian's standard deviation of 1.5 meV, which is four spacings of the lower half of the modes. The modes have Bose–Einstein statistics, and the structure is frozen at every temperature. Anharmonicity, the long free paths of sound waves, any electrons' heat and a film's interfaces are left out.", "known_error": "It usually reads low, and it failed its check on films. For about 55 bulk oxide glasses at room temperature, it gave a median 0.8 of the measured value, and 0.65 to 1.1 for eight in ten. About a quarter of those were measured as diffusivities, which we multiplied by our own heat capacities. For 19 oxide and nitride films the median was 0.8 too, but that range was 0.5 to 1.6, and it predicted the changes between one laboratory's films no better than assuming none. In–Zn and In–Ga–Zn oxides read 0.45 to 0.75, and no oxide of Hf or Zr could be checked. Other temperatures are nearly unchecked, and the cold values can be much lower still, as Si₃N₄'s was at 100 K.", "at_300_k_w_per_m_k": 0.919, "along_x_y_and_z_at_300_k_w_per_m_k": [1.09, 0.859, 0.805], "by_temperature_w_per_m_k": {"100 K": 0.445, "150 K": 0.626, "200 K": 0.754, "250 K": 0.848, "300 K": 0.919, "400 K": 1.02, "500 K": 1.08, "600 K": 1.12}}, "dielectric_response": {"method": "Perturbation theory in r²SCAN+rVV10 by our DFT code, on a shifted 2×2×2 mesh, with the ions' part from the harmonic modes at Γ. One soft mode can dominate that part in a cell.", "known_error": "These weren't themselves checked against measurements. In 356 oxide cells both constants were a median 2% above those of a method in VASP, whose static constant erred by about 25% against measured oxides. That one was 1.6 to 1.8 times too high for five of nine films with much La or Zr, and only 0.4 to 0.6 of the four highest measured constants, those of Nb₂O₅, SrTa₂O₆, LaLuO₃ and a bismuth borate.", "electronic_dielectric_constant": 2.19, "static_dielectric_constant": 4.06, "mean_born_charges_e": {"Al": 2.66, "O": -1.6, "P": 3.44, "Si": 3.24}}, "run_times": ["r²SCAN+rVV10 relaxation, perturbation theory with a field and Allen–Feldman sums in our DFT code (99 atoms): 392 s on 16 vCPUs (AMD EPYC)."]}